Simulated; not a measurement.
{"formula": "Cs3LaSb2Te6", "space_group": "C2/m", "property": "relaxed structure and formation energy", "method": {"name": "r²SCAN+rVV10", "program": "dft"}, "notes": ["A learned potential took the relaxation's first steps, and DFT finished it. No distortion of lower symmetry was looked for, except any that an order of spins or orbitals brings, so the crystal may be unstable against one.", "The values with spin–orbit coupling rest on a further run, with no atom moved. All the others leave it out.", "The hull is built from a list of measured and predicted phases of these elements, in the same method. Most of those were relaxed by a learned potential and then loosely by DFT, which in a few left the potential's cell as it was.", "A label such as Cs1 counts that element's sites, in the structure's order.", "The formation energy is relative to bcc Cs, double hcp La, rhombohedral Sb and trigonal Te.", "Our list of phases has no other structure of this formula, so none was compared.", "The gap in r²SCAN+rVV10 is typically 20 to 30% too narrow, by our tests.", "With spin–orbit coupling a gap in r²SCAN+rVV10 is usually too narrow, so it needn't be nearer the real one than the gap without."], "values": {"formation_energy_eV_per_atom": -0.99, "energy_above_hull_meV_per_atom": 25, "cohesive_energy_eV_per_atom": 3.25, "band_gap_eV": 1.75, "gap_is_direct": false, "least_direct_gap_eV": 1.82, "density_g_per_cm3": 5.31, "volume_Å3_per_atom": 40.34, "magnetic_order": "none", "formation_energy_with_spin_orbit_eV_per_atom": -0.982, "band_gap_with_spin_orbit_eV": 1.61, "least_direct_gap_with_spin_orbit_eV": 1.71, "dimensions_of_bonding": 3, "is_polar": false, "nearest_neighbours_Å": {"Sb–Te": 3.1, "La–Te": 3.23, "Cs–Te": 3.74}, "neighbours": {"Cs1": "6 Te (2 at 3.74 and 4 at 3.83 Å)", "Cs2": "6 Te (2 at 3.76, 2 at 3.81 and 2 at 3.84 Å)", "La": "6 Te (2 at 3.23 and 4 at 3.24 Å) [LaTe₆ octahedron, angles 85 to 95°]", "Sb": "6 Te (2 at 3.10 and 4 at 3.11 Å) [SbTe₆ octahedron, angles 84 to 93°]", "Te1": "2 Sb at 3.10 Å, 1 La at 3.23 Å and 3 Cs (1 at 3.74 and 2 at 3.81 Å)", "Te2": "2 Sb at 3.11 Å, 1 La at 3.24 Å and 3 Cs (1 at 3.76, 1 at 3.83 and 1 at 3.84 Å)"}, "lowest_mixture_of_other_formulas": [{"formula": "CsSbTe2", "space_group": "P2_1/c", "share_of_atoms": 0.667, "formation_energy_eV_per_atom": -0.643, "structure_is_by_analogy": true}, {"formula": "CsLaTe2", "space_group": "R-3m", "share_of_atoms": 0.333, "formation_energy_eV_per_atom": -1.759, "structure_is_by_analogy": true}], "energy_above_that_mixture_meV_per_atom": 25}, "structure": {"cell": {"a": 7.946, "b": 13.761, "c": 9.244, "beta": 106.68}, "sites": [["Cs", "2a", 0, 0, 0], ["Cs", "4g", 0, 0.338, 0], ["La", "2d", 0, 0.5, 0.5], ["Sb", "4h", 0, 0.1671, 0.5], ["Te", "4i", 0.2173, 0, 0.6907], ["Te", "8j", 0.2378, 0.3269, 0.6931]], "relaxed_in": "r²SCAN+rVV10", "before_relaxation": {"source": "a calculated one from the Alexandria database", "space_group": "C2/m", "cell": {"a": 8.07, "b": 13.979, "c": 9.298, "beta": 106.86}, "sites": [["Cs", "2a", 0, 0, 0], ["Cs", "4g", 0, 0.3359, 0], ["La", "2d", 0, 0.5, 0.5], ["Sb", "4h", 0, 0.1668, 0.5], ["Te", "4i", 0.2181, 0, 0.6889], ["Te", "8j", 0.2359, 0.3276, 0.69]]}}, "notes_on_the_results": {"notes": ["Through its 6 Te, La shares edges with 6 Sb. Through its 6 Te, Sb shares edges with 3 La and 3 Sb. That count leaves out Cs.", "No moments survive from a start with parallel spins.", "The band gap is indirect, from the zone-boundary point k = (0, 1, 0.5) to the zone-boundary point k = (0, 0, 0.5). The least direct gap lies at the zone-boundary point k = (0, 0, 0.5). Here k is in the reciprocal axes of the conventional cell."], "on_the_method": {"known_error": "On compounds with a large volume per atom in our tests, it missed measured formation enthalpies by 0.06 eV per atom and volumes by 1.7% on average. Its competing phases and elements may have used any of our builds. Put on one zero, their energies agreed within 0.13 meV per atom in nine of ten, but about one magnetic run in fifty ended in another state."}}, "run_times": {"relaxation_and_ground_state": ["The learned potential PET-MAD, first guess at the structure, which DFT may not use (12 atoms): 11 s on 4 vCPUs (AMD EPYC).", "r²SCAN+rVV10 single point, 2 runs (12 atoms): 10 s (16 k-points) and 33 s (3×3×3 k-mesh, spin-polarised) on 4 vCPUs (Intel Xeon).", "r²SCAN+rVV10 relaxation, 2 runs (12 atoms): 12 s (3×3×3 k-mesh, 6 steps) and 13 s (100 k-points, 2 steps) on 16 vCPUs (Intel Xeon).", "r²SCAN+rVV10 single point with band energies, 2 runs (12 atoms, 3×3×3 k-mesh): 16 s (bands at 65 k-points) and 25 s (bands at 33 k-points) on 16 vCPUs (Intel Xeon).", "r²SCAN+rVV10+SOC single point with band energies, 2 runs (12 atoms, 16 k-points): 16 s (bands at 10 k-points) and 26 s (with a search for the band edges over many further k-points) on 16 vCPUs (Intel Xeon).", "Together these used 32 vCPU-minutes."]}}